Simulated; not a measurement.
{"series": "dissociative adsorption, as the face changes (reaction: In(CH₃)₃(g) → In(CH₃)₂* + CH₃*; crystal: InAs; cover of the other sites: none)", "what_changes": "the face", "about": "These values are gathered from the members' own records, and the series may have further members that aren't given here. A pair of members is compared in the methods that have both. The methods disagree on it if two put it in opposite orders, each by more than any stated margin, and it's otherwise too close to tell if one is within that margin. Signs are counted likewise. A percentage is null where the mean size is within the margin. Agreement between methods doesn't show that they're right.", "quantities": [{"quantity": "the barrier from the lowest earlier minimum on the surface to the saddle, in eV", "methods_and_checks": ["Plane-wave PAW DFT on slabs in the DFT code, with no zero-point terms. A learned potential proposed the structures, r²SCAN+rVV10 converged them, and any other method is a single point on those. This sort of step missed our check against measurements. Against 3 measured activation energies of hydrides' and HCl's sticking on Si(001) and Ge(001), with zero-point terms added and the lowest of our mechanisms for each, r²SCAN+rVV10 was off by 0.33 eV on average (98% of their mean size), and too low in each. On the same structures the error was 0.26 eV (77%) in HSE06-D3(BJ), 0.21 eV (62%) in rev-vdW-DF2, 0.19 eV (57%) in RPBE. An apparent activation energy of sticking is only a rough measure of the saddle's energy from the gas. RPBE has no dispersion term, so can put a state that dispersion binds, as it does a large adsorbed molecule, far too high. The methods' agreement is therefore also counted without it."], "members": [{"member": "(001)-β2(2×4), at the two atoms of one dimer (bare As and bare As)", "note": "Its own record lists a doubt.", "r²SCAN+rVV10": 1.06, "HSE06-D3(BJ)": 1.15, "rev-vdW-DF2": 1.01, "RPBE": 1.08}, {"member": "(110), at two bonded surface atoms (bare In and bare As)", "note": "A path with no barrier was found."}, {"member": "(111)B-2×2, at two atoms of one trimer (bare As and bare As)", "note": "Its own record lists a doubt. In its lowest product a fragment is also bonded to a further atom of the surface, and other members may have missed such a form. ", "r²SCAN+rVV10": 1.14, "HSE06-D3(BJ)": 1.31, "rev-vdW-DF2": 1.04, "RPBE": 0.84, "ωB97M-V": 1.42}], "agreement": {"margin": 0.03, "all methods but RPBE": {"on_each_member's_sign": {"agree": 2, "disagree": 0}, "on_each_pair's_order": {"agree": 0, "disagree": 0, "too_close_to_tell": 1}}, "all methods": {"on_each_member's_sign": {"agree": 2, "disagree": 0}, "on_each_pair's_order": {"agree": 0, "disagree": 1}}, "HSE06-D3(BJ) against r²SCAN+rVV10": {"on_each_member's_sign": {"agree": 2, "disagree": 0}, "on_each_pair's_order": {"agree": 1, "disagree": 0}, "mean_difference": 0.13, "mean_absolute_difference_as_percent_of_the_mean_size": 11.8, "mean_absolute_difference_in_changes_between_members_as_percent_of_their_mean_size": 100.0}, "rev-vdW-DF2 against r²SCAN+rVV10": {"on_each_member's_sign": {"agree": 2, "disagree": 0}, "on_each_pair's_order": {"agree": 0, "disagree": 0, "too_close_to_tell": 1}, "mean_difference": -0.075, "mean_absolute_difference_as_percent_of_the_mean_size": 6.8, "mean_absolute_difference_in_changes_between_members_as_percent_of_their_mean_size": 62.5}, "RPBE against r²SCAN+rVV10": {"on_each_member's_sign": {"agree": 2, "disagree": 0}, "on_each_pair's_order": {"agree": 0, "disagree": 1}, "mean_difference": -0.14, "mean_absolute_difference_as_percent_of_the_mean_size": 14.5, "mean_absolute_difference_in_changes_between_members_as_percent_of_their_mean_size": 400.0}}}, {"quantity": "the largest rise on the whole way from the reactants to the products, any desorption included, in eV", "methods_and_checks": ["Plane-wave PAW DFT on slabs in the DFT code, with no zero-point terms. A learned potential proposed the structures, r²SCAN+rVV10 converged them, and any other method is a single point on those. This sort of step missed our check against measurements. Against 3 measured activation energies of hydrides' and HCl's sticking on Si(001) and Ge(001), with zero-point terms added and the lowest of our mechanisms for each, r²SCAN+rVV10 was off by 0.33 eV on average (98% of their mean size), and too low in each. On the same structures the error was 0.26 eV (77%) in HSE06-D3(BJ), 0.21 eV (62%) in rev-vdW-DF2, 0.19 eV (57%) in RPBE. An apparent activation energy of sticking is only a rough measure of the saddle's energy from the gas. RPBE has no dispersion term, so can put a state that dispersion binds, as it does a large adsorbed molecule, far too high. The methods' agreement is therefore also counted without it."], "members": [{"member": "(001)-β2(2×4), at the two atoms of one dimer (bare As and bare As)", "note": "Its own record lists a doubt.", "r²SCAN+rVV10": 1.06, "HSE06-D3(BJ)": 1.15, "rev-vdW-DF2": 1.01, "RPBE": 1.21}, {"member": "(110), at two bonded surface atoms (bare In and bare As)", "note": "A path with no barrier was found. The rise from the adsorbed complex is unknown."}, {"member": "(111)B-2×2, at two atoms of one trimer (bare As and bare As)", "note": "Its own record lists a doubt. In its lowest product a fragment is also bonded to a further atom of the surface, and other members may have missed such a form. ", "r²SCAN+rVV10": 1.14, "HSE06-D3(BJ)": 1.31, "rev-vdW-DF2": 1.04, "RPBE": 1.13, "ωB97M-V": 1.42}], "agreement": {"margin": 0.03, "all methods but RPBE": {"on_each_member's_sign": {"agree": 2, "disagree": 0}, "on_each_pair's_order": {"agree": 0, "disagree": 0, "too_close_to_tell": 1}}, "all methods": {"on_each_member's_sign": {"agree": 2, "disagree": 0}, "on_each_pair's_order": {"agree": 0, "disagree": 1}}, "HSE06-D3(BJ) against r²SCAN+rVV10": {"on_each_member's_sign": {"agree": 2, "disagree": 0}, "on_each_pair's_order": {"agree": 1, "disagree": 0}, "mean_difference": 0.13, "mean_absolute_difference_as_percent_of_the_mean_size": 11.8, "mean_absolute_difference_in_changes_between_members_as_percent_of_their_mean_size": 100.0}, "rev-vdW-DF2 against r²SCAN+rVV10": {"on_each_member's_sign": {"agree": 2, "disagree": 0}, "on_each_pair's_order": {"agree": 0, "disagree": 0, "too_close_to_tell": 1}, "mean_difference": -0.075, "mean_absolute_difference_as_percent_of_the_mean_size": 6.8, "mean_absolute_difference_in_changes_between_members_as_percent_of_their_mean_size": 62.5}, "RPBE against r²SCAN+rVV10": {"on_each_member's_sign": {"agree": 2, "disagree": 0}, "on_each_pair's_order": {"agree": 0, "disagree": 1}, "mean_difference": 0.07, "mean_absolute_difference_as_percent_of_the_mean_size": 7.3, "mean_absolute_difference_in_changes_between_members_as_percent_of_their_mean_size": 200.0}}}, {"quantity": "the saddle's energy from the gas, in eV", "methods_and_checks": ["Plane-wave PAW DFT on slabs in the DFT code, with no zero-point terms. A learned potential proposed the structures, r²SCAN+rVV10 converged them, and any other method is a single point on those. This sort of step missed our check against measurements. Against 3 measured activation energies of hydrides' and HCl's sticking on Si(001) and Ge(001), with zero-point terms added and the lowest of our mechanisms for each, r²SCAN+rVV10 was off by 0.33 eV on average (98% of their mean size), and too low in each. On the same structures the error was 0.26 eV (77%) in HSE06-D3(BJ), 0.21 eV (62%) in rev-vdW-DF2, 0.19 eV (57%) in RPBE. An apparent activation energy of sticking is only a rough measure of the saddle's energy from the gas. RPBE has no dispersion term, so can put a state that dispersion binds, as it does a large adsorbed molecule, far too high. The methods' agreement is therefore also counted without it."], "members": [{"member": "(001)-β2(2×4), at the two atoms of one dimer (bare As and bare As)", "note": "Its own record lists a doubt.", "r²SCAN+rVV10": 0.29, "HSE06-D3(BJ)": 0.24, "rev-vdW-DF2": 0.39, "RPBE": 1.21}, {"member": "(110), at two bonded surface atoms (bare In and bare As)", "note": "A path with no barrier was found."}, {"member": "(111)B-2×2, at two atoms of one trimer (bare As and bare As)", "note": "Its own record lists a doubt. In its lowest product a fragment is also bonded to a further atom of the surface, and other members may have missed such a form. ", "r²SCAN+rVV10": 0.46, "HSE06-D3(BJ)": 0.44, "rev-vdW-DF2": 0.48, "RPBE": 1.13, "ωB97M-V": 0.7}], "agreement": {"margin": 0.03, "all methods but RPBE": {"on_each_member's_sign": {"agree": 2, "disagree": 0}, "on_each_pair's_order": {"agree": 1, "disagree": 0}}, "all methods": {"on_each_member's_sign": {"agree": 2, "disagree": 0}, "on_each_pair's_order": {"agree": 0, "disagree": 1}}, "HSE06-D3(BJ) against r²SCAN+rVV10": {"on_each_member's_sign": {"agree": 2, "disagree": 0}, "on_each_pair's_order": {"agree": 1, "disagree": 0}, "mean_difference": -0.035, "mean_absolute_difference_as_percent_of_the_mean_size": 9.3, "mean_absolute_difference_in_changes_between_members_as_percent_of_their_mean_size": 17.6}, "rev-vdW-DF2 against r²SCAN+rVV10": {"on_each_member's_sign": {"agree": 2, "disagree": 0}, "on_each_pair's_order": {"agree": 1, "disagree": 0}, "mean_difference": 0.06, "mean_absolute_difference_as_percent_of_the_mean_size": 16.0, "mean_absolute_difference_in_changes_between_members_as_percent_of_their_mean_size": 47.1}, "RPBE against r²SCAN+rVV10": {"on_each_member's_sign": {"agree": 2, "disagree": 0}, "on_each_pair's_order": {"agree": 0, "disagree": 1}, "mean_difference": 0.795, "mean_absolute_difference_as_percent_of_the_mean_size": 212.0, "mean_absolute_difference_in_changes_between_members_as_percent_of_their_mean_size": 147.1}}}, {"quantity": "the adsorption energy, in eV", "methods_and_checks": ["Plane-wave PAW DFT on slabs in the DFT code, with no zero-point terms. A learned potential proposed the structures, r²SCAN+rVV10 converged them, and any other method is a single point on those. This sort of step missed our check against measurements. Against 3 measured activation energies of hydrides' and HCl's sticking on Si(001) and Ge(001), with zero-point terms added and the lowest of our mechanisms for each, r²SCAN+rVV10 was off by 0.33 eV on average (98% of their mean size), and too low in each. On the same structures the error was 0.26 eV (77%) in HSE06-D3(BJ), 0.21 eV (62%) in rev-vdW-DF2, 0.19 eV (57%) in RPBE. An apparent activation energy of sticking is only a rough measure of the saddle's energy from the gas. RPBE has no dispersion term, so can put a state that dispersion binds, as it does a large adsorbed molecule, far too high. The methods' agreement is therefore also counted without it."], "members": [{"member": "(001)-β2(2×4), at the two atoms of one dimer (bare As and bare As)", "note": "Its own record lists a doubt.", "r²SCAN+rVV10": -0.78, "HSE06-D3(BJ)": -0.91, "rev-vdW-DF2": -0.62, "RPBE": 0.14}, {"member": "(110), at two bonded surface atoms (bare In and bare As)", "r²SCAN+rVV10": -1.26, "HSE06-D3(BJ)": -1.39, "rev-vdW-DF2": -0.96, "RPBE": 0.01, "ωB97M-V": -1.21}, {"member": "(111)B-2×2, at two atoms of one trimer (bare As and bare As)", "note": "Its own record lists a doubt. In its lowest product a fragment is also bonded to a further atom of the surface, and other members may have missed such a form. ", "r²SCAN+rVV10": -0.68, "HSE06-D3(BJ)": -0.87, "rev-vdW-DF2": -0.56, "RPBE": 0.29, "ωB97M-V": -0.72}], "agreement": {"margin": 0.03, "all methods but RPBE": {"on_each_member's_sign": {"agree": 3, "disagree": 0}, "on_each_pair's_order": {"agree": 3, "disagree": 0}}, "all methods": {"on_each_member's_sign": {"agree": 0, "disagree": 2, "too_close_to_tell": 1}, "on_each_pair's_order": {"agree": 3, "disagree": 0}}, "HSE06-D3(BJ) against r²SCAN+rVV10": {"on_each_member's_sign": {"agree": 3, "disagree": 0}, "on_each_pair's_order": {"agree": 3, "disagree": 0}, "mean_difference": -0.15, "mean_absolute_difference_as_percent_of_the_mean_size": 16.5, "mean_absolute_difference_in_changes_between_members_as_percent_of_their_mean_size": 10.3}, "rev-vdW-DF2 against r²SCAN+rVV10": {"on_each_member's_sign": {"agree": 3, "disagree": 0}, "on_each_pair's_order": {"agree": 3, "disagree": 0}, "mean_difference": 0.193, "mean_absolute_difference_as_percent_of_the_mean_size": 21.3, "mean_absolute_difference_in_changes_between_members_as_percent_of_their_mean_size": 31.0}, "ωB97M-V against r²SCAN+rVV10": {"on_each_member's_sign": {"agree": 2, "disagree": 0}, "on_each_pair's_order": {"agree": 1, "disagree": 0}, "mean_difference": 0.005, "mean_absolute_difference_as_percent_of_the_mean_size": 4.6, "mean_absolute_difference_in_changes_between_members_as_percent_of_their_mean_size": 15.5}, "RPBE against r²SCAN+rVV10": {"on_each_member's_sign": {"agree": 0, "disagree": 2, "too_close_to_tell": 1}, "on_each_pair's_order": {"agree": 3, "disagree": 0}, "mean_difference": 1.05, "mean_absolute_difference_as_percent_of_the_mean_size": 116.2, "mean_absolute_difference_in_changes_between_members_as_percent_of_their_mean_size": 60.3}}}, {"quantity": "the reaction energy, in eV", "methods_and_checks": ["Plane-wave PAW DFT on slabs in the DFT code, with no zero-point terms. A learned potential proposed the structures, r²SCAN+rVV10 converged them, and any other method is a single point on those. This sort of step missed our check against measurements. Against 3 measured activation energies of hydrides' and HCl's sticking on Si(001) and Ge(001), with zero-point terms added and the lowest of our mechanisms for each, r²SCAN+rVV10 was off by 0.33 eV on average (98% of their mean size), and too low in each. On the same structures the error was 0.26 eV (77%) in HSE06-D3(BJ), 0.21 eV (62%) in rev-vdW-DF2, 0.19 eV (57%) in RPBE. An apparent activation energy of sticking is only a rough measure of the saddle's energy from the gas. RPBE has no dispersion term, so can put a state that dispersion binds, as it does a large adsorbed molecule, far too high. The methods' agreement is therefore also counted without it."], "members": [{"member": "(001)-β2(2×4), at the two atoms of one dimer (bare As and bare As)", "note": "Its own record lists a doubt.", "r²SCAN+rVV10": -1.64, "HSE06-D3(BJ)": -1.84, "rev-vdW-DF2": -1.33, "RPBE": -0.57}, {"member": "(110), at two bonded surface atoms (bare In and bare As)", "r²SCAN+rVV10": -1.51, "HSE06-D3(BJ)": -1.72, "rev-vdW-DF2": -1.21, "RPBE": -0.17, "ωB97M-V": -1.58}, {"member": "(111)B-2×2, at two atoms of one trimer (bare As and bare As)", "note": "Its own record lists a doubt. In its lowest product a fragment is also bonded to a further atom of the surface, and other members may have missed such a form. ", "r²SCAN+rVV10": -1.44, "HSE06-D3(BJ)": -1.74, "rev-vdW-DF2": -1.15, "RPBE": -0.08, "ωB97M-V": -1.5}], "agreement": {"margin": 0.03, "all methods but RPBE": {"on_each_member's_sign": {"agree": 3, "disagree": 0}, "on_each_pair's_order": {"agree": 2, "disagree": 0, "too_close_to_tell": 1}}, "all methods": {"on_each_member's_sign": {"agree": 3, "disagree": 0}, "on_each_pair's_order": {"agree": 2, "disagree": 0, "too_close_to_tell": 1}}, "HSE06-D3(BJ) against r²SCAN+rVV10": {"on_each_member's_sign": {"agree": 3, "disagree": 0}, "on_each_pair's_order": {"agree": 2, "disagree": 0, "too_close_to_tell": 1}, "mean_difference": -0.237, "mean_absolute_difference_as_percent_of_the_mean_size": 15.5, "mean_absolute_difference_in_changes_between_members_as_percent_of_their_mean_size": 50.0}, "rev-vdW-DF2 against r²SCAN+rVV10": {"on_each_member's_sign": {"agree": 3, "disagree": 0}, "on_each_pair's_order": {"agree": 3, "disagree": 0}, "mean_difference": 0.3, "mean_absolute_difference_as_percent_of_the_mean_size": 19.6, "mean_absolute_difference_in_changes_between_members_as_percent_of_their_mean_size": 10.0}, "ωB97M-V against r²SCAN+rVV10": {"on_each_member's_sign": {"agree": 2, "disagree": 0}, "on_each_pair's_order": {"agree": 1, "disagree": 0}, "mean_difference": -0.065, "mean_absolute_difference_as_percent_of_the_mean_size": 4.4, "mean_absolute_difference_in_changes_between_members_as_percent_of_their_mean_size": 14.3}, "RPBE against r²SCAN+rVV10": {"on_each_member's_sign": {"agree": 3, "disagree": 0}, "on_each_pair's_order": {"agree": 3, "disagree": 0}, "mean_difference": 1.26, "mean_absolute_difference_as_percent_of_the_mean_size": 82.1, "mean_absolute_difference_in_changes_between_members_as_percent_of_their_mean_size": 145.0}}}]}